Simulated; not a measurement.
{"series": "Loss of vinyl from Se(vinyl)Z as a radical, in the gas", "what_changes": "the ligand Z, which stays", "about": "These values are gathered from the members' own records, and the series may have further members that aren't given here. A pair of members is compared in the methods that have both. The methods disagree on it if two put it in opposite orders, each by more than any stated margin, and it's otherwise too close to tell if one is within that margin. Signs are counted likewise. A percentage is null where the mean size is within the margin. Agreement between methods doesn't show that they're right.", "quantities": [{"quantity": "the reaction's enthalpy at 298 K, in kJ/mol", "methods_and_checks": ["Single points, in Gaussian bases, on PBE0-D3(BJ) structures, with shared vibrational and spin–orbit terms. CCSD(T) is in a triple-zeta basis, with MP2's correction to quadruple zeta. A member may never have been made. The check that follows covers only the members that are marked as within it. On 36 measured main-group bond enthalpies (nearly all to H, halogens or alkyls, and none of them to Ga or In), ωB97M-V is off by a mean of 10 kJ/mol (3.1%), and passes the marks that were set beforehand."], "members": [{"member": "SeH(vinyl) (Z = H)", "ωB97M-V": 301.6, "PBE0-D3(BJ)": 305.7, "r²SCAN-D4": 293.0, "ωB97M(2)": 311.7, "CCSD(T)": 304.9}, {"member": "SeMe(vinyl) (Z = Me)", "ωB97M-V": 302.9, "PBE0-D3(BJ)": 306.1, "r²SCAN-D4": 293.8, "ωB97M(2)": 314.0, "CCSD(T)": 307.7}, {"member": "Se(vinyl)2 (Z = vinyl, vinyl)", "ωB97M-V": 297.0, "PBE0-D3(BJ)": 297.6, "r²SCAN-D4": 282.2, "ωB97M(2)": 307.0, "CCSD(T)": 301.1}, {"member": "Se(vinyl)Cl (Z = Cl)", "ωB97M-V": 295.6, "PBE0-D3(BJ)": 297.6, "r²SCAN-D4": 284.8, "ωB97M(2)": 305.4, "CCSD(T)": 299.3}], "agreement": {"margin": 4.0, "all methods": {"on_each_member's_sign": {"agree": 4, "disagree": 0}, "on_each_pair's_order": {"agree": 3, "disagree": 0, "too_close_to_tell": 3}}, "PBE0-D3(BJ) against ωB97M-V": {"on_each_member's_sign": {"agree": 4, "disagree": 0}, "on_each_pair's_order": {"agree": 4, "disagree": 0, "too_close_to_tell": 2}, "mean_difference": 2.48, "mean_absolute_difference_as_percent_of_the_mean_size": 0.8, "mean_absolute_difference_in_changes_between_members_as_percent_of_their_mean_size": 44.2}, "r²SCAN-D4 against ωB97M-V": {"on_each_member's_sign": {"agree": 4, "disagree": 0}, "on_each_pair's_order": {"agree": 4, "disagree": 0, "too_close_to_tell": 2}, "mean_difference": -10.8, "mean_absolute_difference_as_percent_of_the_mean_size": 3.6, "mean_absolute_difference_in_changes_between_members_as_percent_of_their_mean_size": 76.6}, "ωB97M(2) against ωB97M-V": {"on_each_member's_sign": {"agree": 4, "disagree": 0}, "on_each_pair's_order": {"agree": 4, "disagree": 0, "too_close_to_tell": 2}, "mean_difference": 10.2, "mean_absolute_difference_as_percent_of_the_mean_size": 3.4, "mean_absolute_difference_in_changes_between_members_as_percent_of_their_mean_size": 15.1}, "CCSD(T) against ωB97M-V": {"on_each_member's_sign": {"agree": 4, "disagree": 0}, "on_each_pair's_order": {"agree": 3, "disagree": 0, "too_close_to_tell": 3}, "mean_difference": 3.97, "mean_absolute_difference_as_percent_of_the_mean_size": 1.3, "mean_absolute_difference_in_changes_between_members_as_percent_of_their_mean_size": 18.5}}}, {"quantity": "the length of the bond that breaks, in Å", "methods_and_checks": ["Relaxed in PBE0-D3(BJ), in the DFT code. On 33 measured gas-phase bond lengths, PBE0-D3(BJ) is off by a mean of 0.009 Å (0.5%), and passes the marks that were set beforehand."], "members": [{"member": "SeH(vinyl) (Z = H)", "PBE0-D3(BJ)": 1.889}, {"member": "SeMe(vinyl) (Z = Me)", "PBE0-D3(BJ)": 1.881}, {"member": "Se(vinyl)2 (Z = vinyl, vinyl)", "PBE0-D3(BJ)": 1.889}, {"member": "Se(vinyl)Cl (Z = Cl)", "PBE0-D3(BJ)": 1.883}]}]}